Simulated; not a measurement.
{"formula": "Ba6SrZr(BO3)6", "space_group": "R-3", "property": "point defect", "of": {"defect": "Be on B's site"}, "method": {"name": "r²SCAN supercell at one k-point, searched from several starting structures in PBEsol, corrected for its size, and set against HSE06's band edges", "program": "VASP 6.6.1, with our DFT code for the band edges and the permittivity, and pydefect 0.10.1 for the correction", "known_error": "Twenty-four acceptors' levels were 0.26 eV from measured ones on average, and mostly too deep; formation energies were 0.5 eV off for Schottky and Frenkel pairs, nearly all in halides, and a like calculation of neutral oxygen vacancies was 0.8 eV off."}, "notes": ["Charges from +3 to −1 were calculated, in a supercell of 64 atoms whose images lie 9.9 Å apart. There, at one mean-value k-point, away from Γ, VASP relaxed 15 defect structures with PBEsol, and then, with r²SCAN, the best at each charge that the defect held. A relaxation stops, often at its first step in the second functional, once it is predicted to gain under 4 meV more in the first or 8 meV in the second, and that gain is counted. One that runs out of steps may have up to 50 meV left. The size correction (after Kumagai and Oba) uses a static permittivity of 11.6 to 12.1 by axis.", "The remaining notes are on the crystal's structure and ground state.", "The gap in r²SCAN is typically 20 to 30% too narrow, by our tests."], "caution": "Some of these results are doubtful; see the notes after them.", "values": {"host_band_gap_eV": 5.88, "stable_charges": [1, 0, -1], "transition_levels": [{"charges": "+1/0", "above_valence_band_eV": 1.14, "below_conduction_band_eV": 4.73}, {"charges": "0/-1", "above_valence_band_eV": 1.36, "below_conduction_band_eV": 4.52}], "formation_energy_with_fermi_level_at_valence_band_top_eV": {"+1": 0.77, "0": 1.91, "-1": 3.27}, "formation_energy_with_fermi_level_in_mid_gap_eV": 0.34, "growth_for_these_energies": {"favours_the_defect": "most", "chemical_potentials_from_elements_at_0_K_eV": {"Be": -4.86, "B": -5.57}, "in_equilibrium_with": ["O₂ gas at 1000 K and 1 bar", "solid Ba₃(BO₃)₂ from our own calculations", "solid BaZrO₃ from the Materials Project", "solid Ba₂Be₂O(BO₃)₂ (structure by analogy)", "solid Ba₂Sr(BO₃)₂ from OQMD"]}, "unpaired_electrons": {"+1": 0, "0": 1, "-1": 0}, "capture_of_a_carrier": {"charge_before": 0, "captures": "electron", "zero_phonon_line_eV": 4.52, "relaxation_energy_eV": 1.27, "mean_phonon_energy_meV": 64, "huang_rhys_factor": 19.9, "classical_barrier_to_nonradiative_capture_eV": 2.09, "emission_peak_if_radiative_eV": 3.25, "emission_width_at_300_K_eV": 0.73}}, "structure": {"cell": {"a": 12.982, "c": 9.627}, "sites": [["Ba", "18f", 0.0371, 0.4678, 0.3092], ["Sr", "3a", 0, 0, 0], ["Zr", "3b", 0, 0, 0.5], ["B", "18f", 0.0596, 0.1925, 0.2433], ["O", "18f", 0.0092, 0.2575, 0.1995], ["O", "18f", 0.0377, 0.8692, 0.1605], ["O", "18f", 0.0423, 0.1517, 0.3822]], "relaxed_in": "r²SCAN", "starting_structure": "a calculated one from the Materials Cloud three-dimensional crystals database, as copied in the data set Massive Atomic Diversity"}, "ground_state": {"method": "r²SCAN", "program": "our DFT code", "energy_above_hull_meV_per_atom": 0, "magnetic_order": "none"}, "notes_on_the_results": {"notes": ["Aligned by the mean electrostatic potential, HSE06's valence-band top lies 0.82 eV below r²SCAN's, and its conduction-band bottom 0.39 eV above r²SCAN's, whose gap is 4.66 eV with the supercell's settings. Unless it is said below, a deep level stays put while those edges move, so its depth changes by that edge's shift.", "At a charge of −1, it has 3 O at 1.52 to 1.58 Å, where B had 3 O at 1.37 to 1.41 Å. At a charge of 0, with one unpaired electron and 90% of the atoms' spin on two O, it has 3 O at 1.51 Å, where B had 3 O at 1.37 to 1.41 Å. At a charge of +1, it has 4 O at 1.53 to 1.64 Å, where B had 3 O at 1.37 to 1.41 Å, and lies 0.9 Å off the site, and one O atom has moved 0.8 Å off its site, and two O have formed a bond of 1.54 Å.", "At a charge of 0 the defect can capture an electron from the conduction-band bottom, which frees 4.52 eV. The atoms then move, by 3.0 amu^½ Å in mass-weighted distance, and give 1.27 eV to phonons, so the emission peaks at 3.25 eV. Of that relaxation, 0.44 eV is the correction for the cell's size, mostly for the ions' polarisation beyond it. The motion and its forces are only those within the cell. By the forces that set off that motion, the phonons' mean energy is 64 meV, and so the Huang–Rhys factor is 20. That makes the band 0.67 eV wide at half its height in the cold, and 0.73 eV at 300 K. The two states' parabolas cross 2.1 eV up, which is the classical barrier to capture without light. Any error in HSE06's gap passes into these energies. Stiff modes rule the phonons' mean energy, so the Huang–Rhys factor is a lower bound. The electron is taken from its band's edge, though by this method it first traps itself in this crystal, by 1.08 eV, which would lower the zero-phonon line by as much. In our tests in GaN, this method's emission peaks were 0.15 to 0.9 eV too low.", "O₂ is taken as no richer than at 1000 K and 1 bar, and all else is at 0 K. With the Fermi level less than 2.60 eV below the conduction-band bottom its energy is below zero, so it would form until it had pushed the Fermi level back.", "The charge 0 is stable by only 0.11 eV, which is within this method's error, so it may not be stable at all. This Be has no valence electron left to give once the defect's charge is −1, so at +1 the further holes are on the host's atoms. Only the nearest neighbours are listed, so longer bonds may be left out. HSE06 often makes so wide a gap too narrow, by a few tenths of an eV or, in the widest, by over 2 eV, so levels may lie further from one edge or both than is given, and one just inside the true gap may be missed. The edges' error also passes into the formation energies of charged states, and of those with a shallow or localised carrier."]}, "run_times": {"this_property": ["Our DFT code, r²SCAN single point (32 atoms, 3×3×3 k-mesh): 8 s on 4 vCPUs (AMD EPYC).", "Our DFT code, HSE06 single point with band energies (32 atoms, 3×3×3 k-mesh, bands at 2 k-points): 2.4 min on 16 vCPUs (AMD EPYC).", "Our DFT code, r²SCAN single point with band energies (32 atoms, 54 k-points, bands at 4 k-points): 21 s on 4 vCPUs (Intel Xeon 6975P-C).", "Our DFT code, r²SCAN DFPT Γ-point phonons, permittivity and Born charges with their ground state (32 atoms, 3×3×3 k-mesh, further k-points of its own for the field's response): 65 s on 16 vCPUs (AMD EPYC).", "pydefect, finite-size charge corrections, 16 runs: 2 to 3 s each on 4 vCPUs (AMD EPYC), summing to 41 s.", "Its runs, timed or not, include those on the perfect crystal, and any on an element, but not those behind its hull of competing phases."]}}